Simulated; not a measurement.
{"formula": "Sr2Mn3As2O2", "space_group": "I4/mmm", "property": "altermagnetism and spin splitting", "method": {"name": "r²SCAN", "program": "dft", "known_error": "Its classing of a given order agreed with a second analysis for all 137 antiferromagnets in our tests, so it is as sure as the calculated order and structure."}, "notes": ["These values belong to the calculated collinear order, which may well not be the real one, and another order would have others.", "The remaining notes are on the crystal's structure and ground state.", "r²SCAN can give a metal moments that are too large, or that the real one lacks, and can choose the wrong order.", "r²SCAN's large moments on Mn made several metals' volumes over 5% too large in our tests."], "caution": "The crystal's structure or ground state is in some doubt; see the notes after the results.", "structure": {"cell": {"a": 4.113, "c": 18.816}, "sites": [["Sr", "4e", 0, 0, 0.4129], ["Mn", "2a", 0, 0, 0], ["Mn", "4d", 0, 0.5, 0.25], ["As", "4e", 0, 0, 0.1699], ["O", "4c", 0, 0.5, 0]], "relaxed_in": "r²SCAN", "starting_structure": "a calculated one from the Materials Project"}, "values": {"is_altermagnet": false, "largest_spin_moment_within_a_sphere_μB": 3.87}, "measured": ["Measured: ordered moment 3.4 μB (for Mn, 4 K, neutron powder diffraction).", "Measured: ordered moment 3.5 μB (for Mn, 4 K, neutron powder diffraction).", "Measured: ordered moment 3.4 μB (for Mn in the Mn₂As₂ layers, at 4 K, by neutron diffraction)."], "ground_state": {"method": "r²SCAN", "program": "dft", "energy_above_hull_meV_per_atom": 0, "magnetic_order": "antiferromagnetic"}, "notes_on_the_results": {"notes": ["In the calculated order, spins are opposed in all of the Mn2–Mn2 pairs at 2.91 Å and in none of the Mn1–Mn1 pairs at 4.11 Å. An element's sites are numbered as they come in the structure. The real crystal's pattern can be another.", "It isn't an altermagnet, since a translation takes one spin's atoms to the other's, which makes the two spins' bands the same at every k-point. None of the orders that were searched is one.", "The remaining notes are on the crystal's structure and ground state.", "In its magnetic order, a distortion strains the crystal by up to 0.2%, which is averaged out in the structure that is given."]}}